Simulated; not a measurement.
{"formula": "LiFeBO3", "space_group": "P1", "property": "effective masses", "method": {"name": "r²SCAN+U without spin–orbit coupling or phonons, as the bare bands' conductivity masses, averaged over each edge's carriers at 300 K", "program": "The DFT code and BoltzTraP2 26.3.1"}, "notes": ["A carrier's mass is the harmonic mean over directions.", "The distance to the next band is the least at one k-point, among the states within 0.1 eV of the edge.", "A density-of-states mass is that of one band with both spins which would hold as many carriers.", "The moments are held in their order, which a real crystal may have lost at 300 K. Another order, even of nearly the same energy, can halve or double a heavy mass.", "Values are capped at 50 mₑ. A heavier mass is only rough, and the interpolation's noise can make it far too light.", "These masses can depend strongly on the U, and with the same U two codes differed by a quarter in one of our tests. Real carriers in such a crystal may hop as small polarons, which are left out.", "Coordinates of k are in the reciprocal axes of the conventional cell.", "The remaining notes are on the crystal's structure and ground state.", "In our tests on oxides, the gap in r²SCAN with a U missed measured ones by 0.5 eV on average, and was about as often too wide as too narrow.", "r²SCAN+U can choose the wrong magnetic order, or give one to a crystal that really has none.", "With a U, an order of the d orbitals can distort a crystal far more than it really does."], "caution": "Some of these results are doubtful; see the notes after them.", "structure": {"cell": {"a": 3.123, "b": 8.057, "c": 8.065, "alpha": 60.19, "beta": 89.07, "gamma": 89.14}, "sites": [["Li", "1a", 0, 0, 0], ["Li", "1a", 0.0043, 0.2523, 0.4308], ["Li", "1a", 0.9684, 0.5698, 0.6852], ["Fe", "1a", 0.469, 0.2892, 0.0722], ["Fe", "1a", 0.4891, 0.6408, 0.3243], ["Fe", "1a", 0.5194, 0.8922, 0.7206], ["B", "1a", 0.0031, 0.6078, 0.039], ["B", "1a", 0.4906, 0.2744, 0.7048], ["B", "1a", 0.9772, 0.9408, 0.3708], ["O", "1a", 0.0123, 0.1367, 0.2645], ["O", "1a", 0.0447, 0.5212, 0.2348], ["O", "1a", 0.0578, 0.803, 0.9269], ["O", "1a", 0.4714, 0.4716, 0.6171], ["O", "1a", 0.4965, 0.1858, 0.5957], ["O", "1a", 0.5016, 0.1658, 0.9018], ["O", "1a", 0.9073, 0.5, 0.9546], ["O", "1a", 0.9422, 0.8353, 0.28], ["O", "1a", 0.9804, 0.8509, 0.567]], "relaxed_in": "r²SCAN+U (U = 2.5 eV on Fe)", "starting_structure": "a calculated one from the Materials Project"}, "values": {"electron_mass_mₑ": 0.88, "electron_masses_by_direction_mₑ": {"at 17° from the normal to the bc plane": 0.57, "at 8° from the normal to the ab plane": 1.0, "at 17° from b": 1.4}, "electron_density_of_states_mass_mₑ": 0.59, "effective_density_of_conduction_states_at_300_K_per_cm3": 1.1e+19, "conduction_bottom_at": "Γ", "distance_to_the_next_conduction_band_of_its_spin_eV": 0.26, "distance_to_the_conduction_bottom_of_the_other_spin_eV": 0.06, "hole_mass_mₑ": "over 50", "hole_masses_by_direction_mₑ": {"at 7° from the normal to the bc plane": "over 50", "at 5° from the normal to the ab plane": "over 50", "at 8° from b": "over 50"}, "hole_density_of_states_mass_mₑ": 28, "effective_density_of_valence_states_at_300_K_per_cm3": 3.7e+21, "valence_top_at": "near k = (0.15, 0, −0.07)", "distance_to_the_next_valence_band_of_its_spin_eV": 0.01, "distance_to_the_valence_top_of_the_other_spin_eV": 0.03}, "ground_state": {"method": "r²SCAN+U", "program": "dft", "energy_above_hull_meV_per_atom": 6, "magnetic_order": "ferrimagnetic", "kind_of_order_is_decided_in_this_method": false}, "notes_on_the_results": {"notes": ["Holes, whose edge lies at a point near k = (0.15, 0, −0.07): 68 mₑ at 7° from the normal to the bc plane, 220 at 5° from the normal to the ab plane and 250 at 8° from b, with a harmonic mean of 130. Their density-of-states mass, that of one band with both spins which would hold as many carriers as all their valleys do, is 27.9 mₑ. At the edge's own wavevector, the next band of its spin lies 1.02 eV lower. Among the states within 0.1 eV of the edge, that vertical distance falls to about 0.01 eV. The other spin's edge lies about 0.03 eV lower.", "The remaining notes are on the crystal's structure and ground state.", "The crystal's relaxation began in space group P-6 with 18 atoms in the primitive cell, and didn't keep that symmetry.", "Another structure of this formula, one from the Materials Project in space group Cc, lies 5 meV per atom below the crystal.", "The lowest calculated mixture of competing phases rests on the fitted energy of Fe, with which that metal's compounds are usually off by 0.1 eV for each of its atoms, and seldom by over 0.3. Alloys and other metal-rich compounds of Fe are left out in r²SCAN+U, and one of them might lower the mixture.", "The magnetic order is undecided, since the lowest states are too close to rank with confidence."], "on_the_method": {"known_error": "We have no test on magnets or on bands as narrow as its holes', whose masses depend strongly on the functional and the U, and whose real carriers often hop as small polarons."}}, "run_times": {"this_property": ["r²SCAN+U single point with band energies, 6 runs (18 atoms, 240 k-points, spin-polarised): from 36 s (bands at 163 k-points) to 87 s (bands at 193 k-points) on 16 vCPUs, summing to 6.2 min.", "BoltzTraP2, band interpolation and Boltzmann transport (18 atoms, 6 bands, 530 irreducible k-points): 11 s on 4 vCPUs (Intel Xeon).", "Together these used 1.7 vCPU-hours."]}}